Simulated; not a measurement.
{"formula": "SrAl2S4", "space_group": "Cccm", "property": "band gap's change with temperature", "method": {"name": "the non-adiabatic theory of Allen, Heine and Cardona, with r²SCAN's electrons and harmonic phonons from displaced atoms in a supercell, and a learned potential's thermal expansion", "program": "VASP 6.6.1, with our DFT code for the Born charges, the electronic permittivity and the expansion's effect on the gap; UPET 0.3.1 for the learned potentials; phonopy 4.13.0 to test the phonons; and our own scripts for the force constants, the longest polar waves, Fröhlich's estimate and the expansion", "known_error": "In our tests on tetrahedral group IV, III–V and II–VI semiconductors, 12 slopes near 300 K were typically 12% off measurement, mostly too gentle, and 15 zero-point shifts 40% off (most against the values in Miglio et al., arXiv:2011.12765), mostly too large in size, but other crystals may err far more: in LiH the method missed nearly all of the gap's measured fall from 0 to 300 K."}, "notes": ["Each shift, and each change of the cell, is from the static crystal, whose atoms are at rest. A band edge's shift is positive upward in energy. The edges' wave vectors are the ground state's, and a real or warm crystal may order its valleys otherwise. Excitons, spin–orbit coupling and the phonons' anharmonicity are left out.", "The thermal expansion is by the quasi-harmonic approximation to first order, in the learned potential PET-OMAD, on a structure that the potential relaxed and DFT didn't. Its strains are put on the cell that is given, and DFT gives their effect on the gap.", "Such potentials' expansions are typically 10 to 20% off measurement, and sometimes far more, and they often err on which axis expands more.", "The phonons were calculated in one supercell, of 42 atoms and with one wave vector for its electrons, and interpolated to a mesh of 12×12×8, with a correction for longer polar waves.", "A broadening of the levels by 20 meV leaves the polar phonons' part of the slope unsure by about 20%, and usually too steep.", "Fröhlich's binding, αħω, is what the field of the polar phonons alone would give a carrier at its band edge, and is only for comparison. Its mass is the square of the mean of √m over directions and over the edge's bands, a polar phonon's energy from the edge.", "A band edge's k is in the reciprocal vectors of the cell that is given.", "The gap at 300 K is the ground state's gap plus the shift, so it has that gap's error.", "The remaining notes are on the crystal's structure and ground state.", "A real form can lie above another if it is made at high pressure or temperature. DFT can also misrank two forms, as r²SCAN puts rutile above anatase, and hcp Co above bcc.", "The gap in r²SCAN is typically 20 to 30% too narrow, by our tests."], "caution": "Some of these results are doubtful; see the notes after them.", "values": {"slope_at_300_K_meV_per_K": -0.66, "zero_point_shift_meV": -206, "shift_at_300_K_meV": -330, "change_from_0_to_300_K_meV": -124, "band_gap_at_300_K_in_r²SCAN_eV": 4.03, "by_vibrations_at_a_fixed_lattice": {"slope_at_300_K_meV_per_K": -0.7, "zero_point_shift_meV": -210, "shift_at_300_K_meV": -344}, "by_thermal_expansion": {"slope_at_300_K_meV_per_K": 0.04, "zero_point_shift_meV": 4, "shift_at_300_K_meV": 13}, "valence_edge_at_a_fixed_lattice": {"at": "the zone-boundary point k = (0, 0, 0.5)", "slope_at_300_K_meV_per_K": 0.44, "zero_point_shift_meV": 127, "shift_at_300_K_meV": 214}, "conduction_edge_at_a_fixed_lattice": {"at": "Γ", "slope_at_300_K_meV_per_K": -0.25, "zero_point_shift_meV": -83, "shift_at_300_K_meV": -130}, "frohlich_coupling": {"hole": 2.6, "electron": 2.2}, "frohlich_binding_meV": {"hole": 90, "electron": 76}, "frohlich_mass_m_e": {"hole": 1.2, "electron": 0.89}, "mean_electronic_permittivity": 4.2, "mean_static_permittivity": 8.0, "mean_polar_phonon_meV": 35, "mean_phonon_meV": 31, "rms_displacement_along_one_axis_pm": {"Al": {"0 K": 5.2, "300 K": 9.7}, "S": {"0 K": 5.4, "300 K": 10.2}, "Sr": {"0 K": 4.8, "300 K": 11.5}}, "volume_change_in_a_learned_potential_percent": {"0 K": 0.48, "300 K": 1.24}, "axes_change_at_300_K_in_a_learned_potential_percent": {"a": 0.34, "b": 0.47, "c": 0.43}}, "structure": {"cell": {"a": 5.936, "b": 10.555, "c": 10.584}, "sites": [["Sr", "4a", 0, 0, 0.25], ["Al", "8l", 0.001, 0.2606, 0], ["S", "8k", 0.25, 0.25, 0.1614], ["S", "8l", 0.2337, 0.911, 0]], "relaxed_in": "r²SCAN", "starting_structure": "a calculated one from the Materials Project"}, "ground_state": {"method": "r²SCAN", "program": "our DFT code", "energy_above_hull_meV_per_atom": 9, "band_gap_eV": 4.36, "magnetic_order": "none"}, "notes_on_the_results": {"notes": ["A second learned potential, PET-MAD, gives its own expansion, likewise of a structure that it relaxed, which moves the gap by +6 meV at 0 K and +19 meV at 300 K, with a slope of +0.053 meV/K.", "Halving that mesh moves the shifts at 0 and 300 K by 29 and 5 meV, and the slope by 0.13 meV/K, so they are rough.", "In VASP's runs for the vibrations, the gap between the wave vectors of the ground state's edges is 4.37 eV before any shift.", "The remaining notes are on the crystal's structure and ground state.", "The crystal lies 9 meV per atom above another structure of this formula, one from the Materials Project in space group Fddd."]}, "run_times": {"this_property": ["Our DFT code, r²SCAN single point, 8 runs (14 atoms): from 7 s (32 k-points) to 20 s (120 k-points) on 4 vCPUs, summing to 2.0 min.", "Our DFT code, r²SCAN DFPT permittivity and Born charges with their ground state (14 atoms, 32 k-points, further k-points of its own for the field's response): 25 s on 4 vCPUs (Intel Xeon 6975P-C).", "The learned potential PET-OMAD, relaxation, and quasi-harmonic phonons in supercells (14-atom unit cell): 2.0 min on 4 vCPUs (Intel Xeon).", "Our DFT code, r²SCAN single point with band energies, 7 runs (14 atoms, 32 k-points, bands at 54 k-points): 7 to 11 s each on 16 vCPUs (AMD EPYC), summing to 62 s.", "The learned potential PET-MAD, relaxation, and quasi-harmonic phonons in supercells (14-atom unit cell): 2.1 min on 4 vCPUs (Intel Xeon).", "Our DFT code, r²SCAN single point with band energies, 3 runs (14 atoms, 32 k-points, bands at 7 k-points): 9 to 11 s each on 4 vCPUs (AMD EPYC), summing to 31 s."]}}